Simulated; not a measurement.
{"formula": "YMg5Pd6", "space_group": "P2/m", "property": "orbital make-up of the electronic states", "method": {"name": "r²SCAN, with Löwdin's projections of the states", "program": "our DFT code", "known_error": "In our tests on 61 crystals, our DFT code and VASP agreed within 0.05 eV on a centre and 1 point on a share nine times in ten, but another choice of orbitals often changes a share by 10 to 60% of itself, and typically moves a centre by 0.1 eV, or by 0.3 for an early metal's d and 0.7 for a metal's p."}, "notes": ["Our DFT code projects the states on free atoms' orbitals, made orthogonal by Löwdin's method, and our own script averages over energy, so counts and shares are approximate.", "A shell's centre is the mean energy of the middle 80% of its filled states, over all its element's atoms, and its marks are the means around their 10% and 90% points. Its count includes its share of the bonds, so a formally empty shell has one too.", "Energies are from the Fermi level, and states are counted down to −12 eV, or −17 for Y 4d. A shell may have gaps between its marks, so its centre is a mean and needn't be a level. Weight in a distant band can pull a mark far out, and the centre too.", "Densities of states are of both spins, and are converged to about 5%, except beside narrow peaks and in dips. Those at the Fermi level are averaged over about 0.1 eV, so beside a steep edge they take in its tail.", "The d shell of Y is wide enough to take in part of the neighbours' states, so its weight in the filled states and at the Fermi level can be too high."], "caution": "Some of these results are doubtful; see the notes after them.", "values": {"filled_shells": {"Y 4d": {"electrons_per_atom": 2.2, "centre_eV": -2.95, "lower_mark_eV": -4.8, "upper_mark_eV": -0.4}, "Pd 4d": {"electrons_per_atom": 9.6, "centre_eV": -3.26, "lower_mark_eV": -4.4, "upper_mark_eV": -2.2}}, "states_at_the_fermi_level_per_eV_per_atom": 0.41, "mean_states_per_eV_per_atom_in_ranges_from_the_fermi_level": {"−1.5 to 0 eV": 0.29, "−0.3 to 0 eV": 0.41, "0 to 0.3 eV": 0.4, "0 to 1.5 eV": 0.36}, "shares_at_the_fermi_level_percent": {"Pd 4d": 22, "Y 4d": 15, "the rest": 63}, "states_at_the_fermi_level_per_eV_per_atom_of_its_element": {"Y 4d": 0.74, "Pd 4d": 0.18}}, "structure": {"cell": {"a": 4.547, "b": 6.491, "c": 7.185, "beta": 108.17}, "sites": [["Y", "1a", 0, 0, 0], ["Mg", "1b", 0, 0.5, 0], ["Mg", "2m", 0.3279, 0, 0.6549], ["Mg", "2n", 0.3348, 0.5, 0.6692], ["Pd", "2j", 0.5, 0.2633, 0], ["Pd", "4o", 0.1693, 0.2597, 0.3391]], "relaxed_in": "r²SCAN", "starting_structure": "a calculated one from the Alexandria database"}, "ground_state": {"method": "r²SCAN", "program": "our DFT code", "energy_above_hull_meV_per_atom": 24, "magnetic_order": "none"}, "notes_on_the_results": {"notes": ["Within 1.5 eV of the Fermi level the density of states, per eV and atom and averaged over about 0.1 eV, is highest (0.44) at −0.30 eV. Within 1.5 eV of the Fermi level it is lowest (0.20) at −1.10 eV.", "The rest of the states lies in shells that aren't named, such as most elements' outer s, or in no orbital, as between the atoms. At the Fermi level it is so large that the named shells are a poor description. Most metals' empty p shells aren't projected on, so their neighbours' counts and shares take in part of that weight.", "The remaining notes are on the crystal's structure and ground state.", "The crystal's structure is within 0.1 Å of space group Cmmm."]}, "run_times": {"this_property": ["Our DFT code, r²SCAN single point with density of states (12 atoms, 240 k-points, 1,500-point k-mesh for the density of states): 45 s on 16 vCPUs (AMD EPYC)."]}}